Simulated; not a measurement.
{"formula": "Sr5Zn2Bi5", "space_group": "C2/m", "property": "electric field gradients and quadrupole couplings", "method": {"name": "r²SCAN+rVV10", "program": "dft", "known_error": "In our tests on 74 crystals, 83 quadrupole couplings of various elements lay typically 10% from the measured ones, and within 25% four times in five, though small ones can be far off."}, "notes": ["The gradients are for atoms at rest. Vzz is the tensor's principal value of largest size. A coupling is the size of eQVzz/h, for the isotope's tabulated quadrupole moment Q (Stone, IAEA, INDC(NDS)-0833, 2021, and for Bi arXiv:2503.19488). A site's number counts its element's sites in the structure's order. The gradients are calculated with harder PAW data than usual, which can change the gradients at elements other than Bi by about a tenth.", "Spin–orbit coupling is left out, which can move the gradients at and beside Bi. In our tests it moved some heavy elements' by next to nothing, and Bi's in Bi₂Se₃ by over half."], "caution": "Some of these results are doubtful; see the notes after them.", "structure": {"cell": {"a": 16.94, "b": 4.6, "c": 13.025, "beta": 129.13}, "sites": [["Sr", "2a", 0, 0, 0], ["Sr", "4i", 0.3121, 0, 0.4076], ["Sr", "4i", 0.3772, 0, 0.1808], ["Zn", "4i", 0.3975, 0, 0.7663], ["Bi", "2c", 0, 0, 0.5], ["Bi", "4i", 0.0771, 0, 0.3267], ["Bi", "4i", 0.2993, 0, 0.8685]], "relaxed_in": "r²SCAN+rVV10", "starting_structure": "a calculated one from the Alexandria database"}, "values": {"sites": {"Sr1": {"Vzz_1e21_V_per_m2": -2.57, "asymmetry": 0.99, "isotope": "87Sr", "quadrupole_coupling_size_MHz": 19.0, "highest_NQR_line_MHz": 2.9}, "Sr2": {"Vzz_1e21_V_per_m2": 2.24, "asymmetry": 0.56, "isotope": "87Sr", "quadrupole_coupling_size_MHz": 16.5, "highest_NQR_line_MHz": 2.69}, "Sr3": {"Vzz_1e21_V_per_m2": -2.8, "asymmetry": 0.77, "isotope": "87Sr", "quadrupole_coupling_size_MHz": 20.7, "highest_NQR_line_MHz": 3.27}, "Zn": {"Vzz_1e21_V_per_m2": 5.02, "asymmetry": 0.4, "isotope": "67Zn", "quadrupole_coupling_size_MHz": 14.8, "highest_NQR_line_MHz": 4.32}, "Bi1": {"Vzz_1e21_V_per_m2": 138, "asymmetry": 0.01, "Vzz_axis": "towards a neighbouring Bi", "isotope": "209Bi", "quadrupole_coupling_size_MHz": 1408, "highest_NQR_line_MHz": 235}, "Bi2": {"Vzz_1e21_V_per_m2": -43.7, "asymmetry": 0.23, "Vzz_axis": "at 89° to its shortest bond (to Zn)", "isotope": "209Bi", "quadrupole_coupling_size_MHz": 445, "highest_NQR_line_MHz": 73.9}, "Bi3": {"Vzz_1e21_V_per_m2": 37.2, "asymmetry": 0.78, "Vzz_axis": "towards a neighbouring Zn", "isotope": "209Bi", "quadrupole_coupling_size_MHz": 379, "highest_NQR_line_MHz": 60.0}}}, "ground_state": {"method": "r²SCAN+rVV10", "program": "dft", "energy_above_hull_meV_per_atom": 90, "magnetic_order": "none"}, "notes_on_the_results": {"notes": ["By Löwdin's projections, Bi1's p orbital along the axis of Vzz holds 0.77 electrons, and the two across it 1.39 each on average; Bi2's p orbital along the axis of Vzz holds 1.44 electrons, and the two across it 1.26 each on average; Bi3's p orbital along the axis of Vzz holds 1.26 electrons, and the two across it 1.37 each on average. These counts move charge from anions to cations, so they compare only between sites with like neighbours, and to about 0.03 electron. In our tests such counts followed large changes of a gradient, but not always those of about 10%.", "At Sr1, Sr2, Sr3 and Zn, a coarser mesh of k-points may change the gradient by up to a quarter, or by 0.04 × 10²¹ V/m² where it is small.", "Where the asymmetry is near 1, Vzz's sign and axis say little."]}, "run_times": {"this_property": ["r²SCAN+rVV10 single point with electric field gradients, 2 runs (12 atoms, 800 eV cutoff): 72 s (240 k-points) and 94 s (540 k-points) on 16 vCPUs.", "r²SCAN+rVV10 single point (12 atoms, 240 k-points): 41 s on 16 vCPUs (Intel Xeon).", "Together these used 55 vCPU-minutes."]}}